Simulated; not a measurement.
{"formula": "SrCa2Zn4", "space_group": "Immm", "property": "surface energy and work function", "of": {"face": "(0 1 1)", "terminations": ["Zn, with Sr at 0.60 Å beneath it as cut", "Ca, with Zn at 0.52 Å beneath it as cut"]}, "method": {"name": "r²SCAN on a slab", "program": "dft", "known_error": "In our r²SCAN tests, work functions were 0.2 eV too low on average and up to 0.7 (37 faces of 16 crystals), and five elements' mean surface energies within 21% of measurement; compounds' are untested."}, "notes": ["The surface stress is rough: in our test on one face of a metal, it went from 0.8 to 1.9 N/m with the mesh and the thickness.", "The cut breaks 12.1 Ca–Zn (3.22 to 3.32 Å), 9.7 Sr–Zn (3.34 Å), 4.8 Ca–Ca (3.89 Å) and 4.8 Zn–Zn (2.60 Å) bonds per nm², for the two new faces together.", "The slab's two sides differ, so its energy and stress are their means, and any pair of numbers is in the order of the terminations.", "The slab is bare and stoichiometric. A learned potential (PET-OMat) chose its cut and starting positions, from which r²SCAN relaxed it, with its middle held. A reconstruction may have been missed, and no other thickness was tried."], "values": {"mean_surface_energy_J_per_m2": 0.86, "work_function_eV": [3.18, 3.04], "mean_tensile_surface_stress_averaged_over_directions_N_per_m": -0.3, "outer_atoms_move_out_from_slab_middle_A": [{"Zn": -0.16}, {"Ca": -0.18}]}, "structure": {"cell": {"a": 4.232, "b": 4.474, "c": 19.035}, "sites": [["Sr", "2a", 0, 0, 0], ["Ca", "4j", 0.5, 0, 0.3124], ["Zn", "4i", 0, 0, 0.432], ["Zn", "4j", 0.5, 0, 0.1378]], "relaxed_in": "r²SCAN", "starting_structure": "a calculated one from the Alexandria database", "slab": {"atoms": 28, "thickness_A": 17.4, "surface_cell": {"a": 4.23, "b": 10.0, "gamma": 77.8}}}, "ground_state": {"method": "r²SCAN", "program": "dft", "energy_above_hull_meV_per_atom": 28, "magnetic_order": "none"}, "notes_on_the_results": {"notes": ["Another cut of this face gives 0.84 J/m², as the mean of its two sides.", "Another cut of this face gives 0.83 J/m²."]}, "run_times": {"this_property": ["The learned potential PET-OMat, first guess at the structure, which DFT may not use (7 atoms): 9 s on 4 vCPUs (AMD EPYC).", "The learned potential PET-OMat, screening and relaxations of candidate slabs, 3 runs (at most 112 atoms): from 53 s (1 face) to 2.2 min (14 faces) on 16 vCPUs, summing to 4.1 min.", "r²SCAN relaxation in a fixed cell (14 atoms, 81 k-points, cell with vacuum, 4 steps): 27 s on 4 vCPUs (AMD EPYC 9R45).", "r²SCAN relaxation in a fixed cell, 5 runs (cell with vacuum, 4 steps): from 53 s to 2.4 min (both of those: 28 atoms, 36 k-points) on 16 vCPUs, summing to 6.6 min.", "r²SCAN single point, 2 runs: 45 s (14 atoms, 169 k-points, cell with vacuum) and 1.8 min (7 atoms, 1,183 k-points) on 4 vCPUs.", "r²SCAN single point, 9 runs: from 21 s (7 atoms, 1,248 k-points) to 2.5 min (28 atoms, 78 k-points, cell with vacuum) on 16 vCPUs, summing to 10 min.", "Together these used 5.8 vCPU-hours.", "These runs were for 6 cuts of its faces together."]}}